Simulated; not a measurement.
{"material": "amorphous Zr₂Al₂O₇", "defect": "Nb in place of Zr", "method": "These results are calculated by density functional theory, in the hybrid HSE06 unless a key names another functional. The film is modelled by 6 periodic cells, with no surface, which were chosen from 8 for a low energy and a wide gap. First the learned potential PET-MAD-S 1.6 quenched them from the melt at about 60 K/ps, with springs to keep hot anions from pairing. r²SCAN then aged each by keeping whichever of over 100 local disturbances lowered it, and r²SCAN+rVV10 relaxed it to zero stress. Plain r²SCAN then relaxed its atoms once more. Each site is a random Zr atom of a cell. The film only relaxes about the defect, and isn't melted or annealed with it, so an impurity that was there during growth may be bonded otherwise. Our plane-wave PAW DFT code relaxed each charge at fixed volume and spin, first in r²SCAN (500 eV) from distorted starts and from the neighbouring charges' structures, and then in HSE06 (450 eV) from the best of those, at Γ. Spin–orbit coupling and zero-point motion are left out. Charged cells have Kumagai and Oba's correction, and vertical levels that of Gake et al., both in our own code, with the film's dielectric constants from perturbation theory in r²SCAN, at Γ in one to three of its cells.", "known_error": "In our tests, mostly on vacancies, H and main-group guests in oxides and nitrides, a site's thermodynamic level in HSE06 moved by 0.05 eV in VASP at the same structures (root mean square), by 0.2 in a cell four times as large, and by 0.2 with 60% more starts, which moved a mean of six sites by 0.1. Most hardly moved, and a few by 1 eV or more. Those starts moved HSE06's vertical levels by 0.4 eV, and formation energies in both HSE06 and r²SCAN by 0.2, apart from two sites in Si₃N₄. Where we compared them, HSE06's gaps of such cells lay from about 1.5 eV under measured ones (SiO₂ and AlN) to about 1 over (Nb₂O₅), so whether a level near an edge is in a real film's gap isn't settled.", "check_against_measurements": "In HSE06, eleven vertical levels in amorphous oxides were 0.9 eV from measured absorption, photoemission and detrapping energies (root mean square), which misses our bar of 0.6, though an absorption also has the attraction that these leave out. The error in a change was 1.2 eV, against 2.1 for predicting none. HSE06's thermodynamic levels in two silicate glasses failed against redox potentials in melts: under 80% of pairs were in order, and changes were worse than predicting none. A melt compensates each charge and these cells don't, and the errors follow the defect's charge, by about 1 eV for each unit.", "definitions": "A level is the Fermi level at which two relaxed charges are equal in energy, whatever barrier lies between them. A vertical level keeps the atoms of its first charge, and has no attraction between electron and hole. Each method's edges are its own highest filled and lowest empty levels of the same cell with nothing added. They can be tail states, and they and the film's own traps can lie on the miscoordinated atoms that a fast quench leaves. U is the level at which a charge gains an electron less that at which it loses one. It is given only at sites where every carrier is on or beside the defect, and the spin on the Nb changes in both steps with no bond between anions made or broken, so its mean needn't be the difference of the mean levels. A carrier counts as spread if under about half of it lies in a sphere of 15 atoms' volume. So small a cell can't hold a shallow, hydrogen-like state. A state with no unpaired electron is spin-restricted. Each method has its own state of each charge, which is the lowest that it found, except that one with a spread carrier has to be 0.7 eV lower to count, and one with a carrier trapped elsewhere 0.5 eV. Charges that weren't tried can be lower, as the film itself can trap further carriers. A bond is any contact within 0.45 Å of the covalent radii's sum that no third atom bridges at over 80°. Formation energies have the Fermi level at the method's own valence edge, and exchange atoms with bcc Nb and ω-Zr. They leave out what the glass itself gained, where undoing the defect shows a gain. If the Nb held all the change, its formal valence would be the charge plus 4. An atom's spin or share is that in its Voronoi cell.", "charges_tried": ["+1", "0", "−1"], "site": "3 of 6", "place_angstrom": [10.45, 6.58, 9.86], "bonds_of_the_Zr_that_was_there_in_r2scan": "O at 2.06, O at 2.12, O at 2.16, O at 2.17, O at 2.30, O at 2.34, O at 2.54 Å", "the_host_cells_atoms_by_number_of_bonds_in_r2scan": {"Al": {"4": 6, "5": 11, "6": 3}, "O": {"2": 1, "3": 41, "4": 27, "5": 1}, "Zr": {"6": 5, "7": 9, "8": 6}}, "structure_before_relaxing_made_from_the_r2scan_host": {"lattice_angstrom": [[10.714, -0.112, -0.117], [-0.111, 10.955, 0.181], [-0.117, 0.184, 10.579]], "positions_angstrom": {"Al1": [8.22, 5.97, 4.53], "Al2": [-0.12, 9.54, 8.45], "Al3": [1.67, 11.92, 8.99], "Al4": [3.03, 5.37, 9.95], "Al5": [2.36, 6.04, 5.57], "Al6": [3.88, 1.42, 3.73], "Al7": [2.24, 8.37, 7.06], "Al8": [3.09, 9.42, 4.25], "Al9": [5.32, 5.04, 1.35], "Al10": [0.44, 10.5, 5.94], "Al11": [8.19, 6.18, 1.5], "Al12": [6.21, 10.92, 4.42], "Al13": [10.07, 7.25, 6.2], "Al14": [9.05, 4.87, 7.51], "Al15": [2.43, 8.72, 9.98], "Al16": [0.48, 9.7, 2.77], "Al17": [6.4, 0.67, 9.99], "Al18": [9.58, 0.92, 4.0], "Al19": [8.04, 8.99, 10.18], "Al20": [10.27, 1.46, 7.39], "O21": [3.46, 7.43, 6.14], "O22": [1.35, 4.75, 6.34], "O23": [5.18, 2.95, 7.46], "O24": [4.55, 4.38, 10.53], "O25": [7.58, 3.0, 1.59], "O26": [10.49, 10.19, 4.18], "O27": [0.03, 1.33, 9.42], "O28": [7.52, 8.66, 8.51], "O29": [3.18, 10.85, 3.2], "O30": [9.52, 5.05, 0.88], "O31": [9.71, 9.64, 9.77], "O32": [1.08, 7.31, 6.11], "O33": [3.54, 7.08, 9.63], "O34": [7.69, 10.77, 10.78], "O35": [8.66, 0.64, 7.5], "O36": [5.28, 4.23, 2.88], "O37": [8.04, 10.95, 4.48], "O38": [4.25, 8.09, 3.63], "O39": [9.62, 4.55, 9.16], "O40": [3.62, 9.01, 1.01], "O41": [9.45, 2.41, 0.06], "O42": [1.24, 5.3, 9.75], "O43": [9.86, 9.13, 6.68], "O44": [9.32, 5.28, 5.77], "O45": [4.66, 10.03, 5.07], "O46": [3.22, 2.28, 2.34], "O47": [9.79, 1.19, 2.27], "O48": [10.56, 1.17, 5.52], "O49": [6.85, 3.41, 5.56], "O50": [5.54, 9.14, 7.09], "O51": [0.85, 3.25, 1.36], "O52": [8.86, 7.26, 0.18], "O53": [2.43, 5.87, 3.78], "O54": [8.99, 2.66, 4.07], "O55": [9.31, 3.02, 7.04], "O56": [4.94, 0.8, 0.14], "O57": [1.74, 8.62, 3.27], "O58": [7.41, 7.53, 2.46], "O59": [2.77, 5.2, 1.28], "O60": [2.07, 10.51, 10.01], "O61": [8.18, 5.06, 3.06], "O62": [6.55, 6.13, 5.12], "O63": [6.73, 2.38, 9.48], "O64": [6.9, 5.35, 0.56], "O65": [1.14, 8.31, 8.6], "O66": [1.11, 2.54, 7.71], "O67": [3.78, 1.5, 5.49], "O68": [9.22, 7.45, 4.58], "O69": [6.28, -2.27, 10.36], "O70": [6.42, 0.61, 5.99], "O71": [7.17, 8.8, 5.33], "O72": [0.19, 4.42, 3.54], "O73": [3.35, 1.3, 7.99], "O74": [9.58, 9.36, 1.94], "O75": [1.88, 2.93, 4.71], "O76": [3.47, 9.21, 8.28], "O77": [1.38, 7.54, 0.54], "O78": [9.65, 6.64, 7.86], "O79": [4.77, 6.65, 1.66], "O80": [1.06, -0.05, 1.41], "O81": [2.39, 2.13, 10.19], "O82": [5.61, 6.62, 7.51], "O83": [6.43, 9.87, 2.97], "O84": [0.66, 10.96, 7.73], "O85": [7.36, 4.45, 8.02], "O86": [3.86, 4.81, 5.86], "O87": [3.2, 4.16, 8.53], "O88": [5.94, 11.2, 8.5], "O89": [2.13, 9.81, 5.86], "O90": [5.67, 1.46, 3.52], "Zr91": [3.04, 0.32, 0.98], "Zr92": [10.71, 3.5, 5.26], "Zr93": [9.77, 0.45, 11.0], "Zr94": [5.72, 4.83, 6.61], "Zr95": [4.5, 0.0, 6.83], "Zr96": [7.2, 2.18, 7.24], "Zr97": [2.76, 7.1, 2.16], "Zr98": [7.54, 9.91, 7.02], "Zr99": [5.23, 8.06, 8.8], "Zr100": [9.63, 3.32, 2.13], "Zr101": [2.14, 3.94, 2.8], "Zr102": [8.36, 9.04, 3.54], "Zr103": [5.53, 8.5, 1.83], "Zr104": [5.37, 7.84, 5.46], "Zr105": [7.83, 4.01, 10.19], "Zr106": [4.36, 2.7, 9.4], "Zr107": [0.49, 3.38, 9.95], "Zr108": [6.79, 3.18, 3.46], "Zr109": [2.87, 3.12, 6.61], "Nb110": [10.45, 6.58, 9.86]}}, "gap_in_hse06_ev": 5.06, "gap_in_r2scan_ev": 3.94, "levels": [{"charges": "+1/0", "above_valence_edge_in_hse06_ev": 3.43, "below_conduction_edge_in_hse06_ev": 1.63, "above_valence_edge_in_r2scan_ev": 2.67}, {"charges": "0/−1", "above_valence_edge_in_hse06_ev": 3.98, "below_conduction_edge_in_hse06_ev": 1.08, "above_valence_edge_in_r2scan_ev": 3.32}], "vertical_levels": [{"from_charge": "+1", "to_charge": "0", "above_valence_edge_in_hse06_ev": 5.08, "below_conduction_edge_in_hse06_ev": -0.01, "notes_on_hse06": ["Here it lies within the conduction band."]}, {"from_charge": "0", "to_charge": "+1", "above_valence_edge_in_hse06_ev": 2.01, "below_conduction_edge_in_hse06_ev": 3.06}, {"from_charge": "0", "to_charge": "−1", "above_valence_edge_in_hse06_ev": 5.22, "below_conduction_edge_in_hse06_ev": -0.16, "notes_on_hse06": ["Here it lies within the conduction band."]}, {"from_charge": "−1", "to_charge": "0", "above_valence_edge_in_hse06_ev": 2.45, "below_conduction_edge_in_hse06_ev": 2.61}], "u_by_charge_in_hse06_ev": {"0": 0.55}, "states_in_hse06": [{"charge": "+1", "unpaired_electrons": 0, "lowest_of_the_charges_tried_at_fermi_levels": "below 3.43 eV", "formation_energy_in_r2scan_ev": 0.79, "correction_included_in_hse06_ev": 0.09, "bonds_of_the_added_Nb": "O at 1.80, O at 1.88, O at 2.05, O at 2.05, O at 2.10, O at 2.25 Å", "other_minima": [{"uncorrected_energy_over_this_in_hse06_ev": 0.27, "unpaired_electrons": 0}], "unpaired_electrons_tried_in_either_method": [0], "starts": {"HSE06": 2, "r²SCAN": 7}, "largest_force_ev_per_angstrom": 0.033, "relaxed_positions_of_atoms_that_moved_over_0.15_angstrom": {"Al1": [8.16, 6.1, 4.62], "Al2": [-0.13, 9.18, 8.51], "Al6": [3.67, 1.58, 3.82], "Al11": [8.12, 6.16, 1.64], "Al13": [10.18, 7.29, 5.91], "Al14": [9.03, 4.61, 7.48], "Al15": [2.69, 8.88, 9.81], "O21": [3.63, 7.34, 6.19], "O22": [1.42, 4.61, 6.19], "O29": [3.06, 10.97, 3.27], "O32": [1.19, 7.2, 6.12], "O39": [9.59, 4.71, 9.13], "O43": [9.9, 8.97, 6.61], "O44": [9.17, 5.77, 6.16], "O48": [10.61, 1.05, 5.45], "O50": [5.67, 9.01, 7.02], "O52": [8.84, 7.29, 0.39], "O55": [9.49, 3.01, 6.92], "O58": [7.28, 7.52, 2.55], "O61": [8.16, 5.07, 3.21], "O65": [1.47, 8.46, 8.53], "O66": [1.2, 2.36, 7.44], "O67": [3.85, 1.41, 5.61], "O68": [9.34, 7.42, 4.32], "O71": [7.31, 8.69, 5.31], "O72": [0.32, 4.26, 3.57], "O75": [2.19, 2.75, 4.54], "O76": [3.73, 9.28, 8.29], "O77": [1.1, 7.38, 0.71], "O78": [9.98, 7.29, 8.66], "O82": [5.76, 6.32, 7.97], "O84": [0.55, 10.82, 7.75], "O85": [7.41, 4.21, 8.02], "O90": [5.55, 1.57, 3.58], "Zr92": [10.95, 3.19, 5.21], "Zr99": [5.39, 8.0, 8.8], "Zr104": [5.38, 7.96, 5.27], "Zr109": [3.01, 3.03, 6.66], "Nb110": [10.38, 6.51, 10.23]}}, {"charge": "0", "unpaired_electrons": 1, "carriers": "on or beside the defect", "lowest_of_the_charges_tried_at_fermi_levels": "above 3.43 eV and below 3.98 eV", "formation_energy_in_r2scan_ev": 3.45, "bonds_of_the_added_Nb": "O at 2.00, O at 2.09, O at 2.09, O at 2.15, O at 2.19, O at 2.23 Å", "atoms_with_most_spin": [{"atom": "Nb110", "spin": 0.8}], "unpaired_electrons_tried_in_either_method": [1], "starts": {"HSE06": 1, "r²SCAN": 10}, "largest_force_ev_per_angstrom": 0.018, "relaxed_positions_of_atoms_that_moved_over_0.15_angstrom": {"O77": [1.27, 7.42, 0.48], "Nb110": [10.42, 6.48, 10.0]}}, {"charge": "−1", "unpaired_electrons": 2, "carriers": "on or beside the defect", "lowest_of_the_charges_tried_at_fermi_levels": "above 3.98 eV", "formation_energy_in_r2scan_ev": 6.77, "correction_included_in_hse06_ev": 0.08, "bonds_of_the_added_Nb": "O at 2.08, O at 2.10, O at 2.10, O at 2.15, O at 2.27 Å", "atoms_with_most_spin": [{"atom": "Nb110", "spin": 1.58}], "other_minima": [{"uncorrected_energy_over_this_in_hse06_ev": 0.11, "unpaired_electrons": 2}], "unpaired_electrons_tried_in_either_method": [0, 2], "starts": {"HSE06": 2, "r²SCAN": 10}, "largest_force_ev_per_angstrom": 0.042, "relaxed_positions_of_atoms_that_moved_over_0.15_angstrom": {"Al6": [3.71, 1.6, 3.78], "Al9": [5.16, 5.07, 1.28], "O22": [1.38, 4.56, 6.08], "O24": [4.61, 4.39, 10.38], "O29": [3.09, 10.94, 3.28], "O39": [9.58, 4.71, 9.19], "O44": [9.18, 4.98, 5.66], "O46": [3.25, 2.21, 2.09], "O59": [2.97, 5.2, 1.21], "O67": [3.75, 1.32, 5.6], "O72": [0.3, 4.09, 3.58], "O75": [2.59, 2.93, 4.41], "O78": [9.32, 6.67, 7.5], "Zr92": [10.49, 3.48, 5.32], "Zr101": [2.22, 3.91, 2.66], "Nb110": [10.5, 6.47, 10.29]}}]}